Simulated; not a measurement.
{"material": "Al₀.₆₂₅Ga₀.₃₇₅N/AlN on Al₀.₆₂₅Ga₀.₃₇₅N(0001)", "family": "junctions of wurtzite nitrides and oxides", "design": {"substrate": "Al0.625Ga0.375N", "face": "0001", "first": "Al0.625Ga0.375N", "second": "AlN"}, "junction": "Al₀.₆₂₅Ga₀.₃₇₅N/AlN on Al₀.₆₂₅Ga₀.₃₇₅N(0001)", "substrate": "Al0.625Ga0.375N", "face": "0001", "method": "VASP. Each layer is strained to the substrate's lattice and relaxed in r²SCAN+rVV10. Its band edges are HSE06's, plus the shift that spin–orbit coupling gives the valence edge in r²SCAN. A superlattice of the two, relaxed in r²SCAN, lines them up. An alloy's conduction edge is the centre of its lowest unfolded valley.", "check_against_measurements": {"summary": "Against ten measured wurtzite junctions, all with GaN or ZnO as one side, changes in the barrier for holes were worse than predicting none. That comes from ScAlN on GaN, which missed a second-hand value (Jin et al., 2020, as quoted by Lonergan et al., 2026) by 0.79 eV. Our DFT code gives the same barrier within 0.01, and the cause is unchecked. Scandium was left out of these rules after that was seen. The other nine missed by 0.07 on average, where their measured barriers average only 0.11 and none is over 0.25, so they miss the bar too. Of four barriers for electrons, two came out at about half the measured value, and one at over twice it. Larger barriers are unchecked, and the gaps weren't scored.", "properties": {"barrier for electrons": {"bar": "missed, with only four measured junctions against the six needed, which were 0.18 eV off on barriers that average 0.33", "least_change_taken_as_resolved": "0.35 eV"}, "barrier for holes": {"bar": "missed, with an error in a change of 0.25 eV, or 0.09 without one junction with scandium, where predicting no change has 0.17 and the bar is half of that", "least_change_taken_as_resolved": "0.35 eV"}}, "failed": {"barrier for holes, counting one junction with scandium, which was then left out of the family": "an error in a change of 0.25 eV, against a bar of 0.09 and 0.17 for predicting no change"}}, "limits": "The atoms are at rest and the interfaces abrupt. Each layer is taken as coherent and uniform, whether or not it could be grown so. This method's gaps are mostly too small, by up to about 0.3 eV in cubic III–V compounds, 0.5 in cubic II–VI ones and 0.9 in ZnO, so it can close a narrow gap that is really open. On this polar face the layers' polarisation gives them fields. The barriers are the steps at the interfaces, without those. An alloy's small cell can split its top valence bands without any strain, which lifts its valence edge. The small cell also mixes the valleys, so the conduction edge can lie 0.3 eV above the cell's lowest level, and is then uncertain by about 0.1. The line-up is the mean over two cuts of the alloy's cell, of which the first is shown.", "definition": "A barrier is the step in energy that a carrier meets in passing from the first layer into the second, as the mean of the superlattice's two interfaces. For electrons it is the second layer's conduction edge less the first's, and for holes the first layer's valence edge less the second's.", "barriers_eV": {"HSE06": {"electrons": 0.625, "holes": 0.193}, "HSE06 with spin–orbit coupling": {"electrons": 0.625, "holes": 0.194}}, "alignment_as_calculated": "of type I, with both carriers in the first layer, though its smaller barrier is near enough to zero for the method's error to change the type", "fields_along_0001_in_the_superlattices_layers_MV_per_cm": [-2.7, 2.8], "first_layer": {"material": "Al0.625Ga0.375N", "cell": "one special quasirandom structure of 32 atoms", "unstrained_a_by_Vegards_law_A": 3.132, "mean_strain_in_plane_percent": 0.0, "strain_along_growth_axis_percent": 0.16, "mean_tensile_stress_in_plane_GPa": 0.3, "mean_bond_lengths_A": {"Al–N": 1.893, "Ga–N": 1.942}, "band_gap_eV": {"HSE06": 4.608, "HSE06 with spin–orbit coupling": 4.606}, "HSE06_valleys_above_conduction_edge_eV": {"Γ": [0.0], "U": [1.3, 1.32, 1.3], "K": [1.69], "M": [2.1, 2.2, 2.1]}, "r2SCAN_splitting_of_top_two_valence_bands_by_strain_and_the_cells_low_symmetry_eV": 0.022, "structure_before_relaxing": {"cell_A": [[6.264, 0.0, 0.0], [-3.132, 5.425, 0.0], [0.0, 0.0, 10.098]], "symbols": ["Al", "N", "Al", "N", "Al", "N", "Ga", "N", "Al", "N", "Ga", "N", "Ga", "N", "Al", "N", "Al", "N", "Al", "N", "Al", "N", "Ga", "N", "Al", "N", "Ga", "N", "Ga", "N", "Al", "N"], "positions_A": [[0.0, 1.808, 1.262], [0.0, 1.808, 3.156], [1.566, 0.904, 3.787], [1.566, 0.904, 0.631], [0.0, 1.808, 6.311], [0.0, 1.808, 8.205], [1.566, 0.904, 8.836], [1.566, 0.904, 5.68], [-1.566, 4.521, 1.262], [-1.566, 4.521, 3.156], [0.0, 3.617, 3.787], [0.0, 3.617, 0.631], [-1.566, 4.521, 6.311], [-1.566, 4.521, 8.205], [0.0, 3.617, 8.836], [0.0, 3.617, 5.68], [3.132, 1.808, 1.262], [3.132, 1.808, 3.156], [4.698, 0.904, 3.787], [4.698, 0.904, 0.631], [3.132, 1.808, 6.311], [3.132, 1.808, 8.205], [4.698, 0.904, 8.836], [4.698, 0.904, 5.68], [1.566, 4.521, 1.262], [1.566, 4.521, 3.156], [3.132, 3.617, 3.787], [3.132, 3.617, 0.631], [1.566, 4.521, 6.311], [1.566, 4.521, 8.205], [3.132, 3.617, 8.836], [3.132, 3.617, 5.68]]}, "structure_after_relaxing": {"cell_A": [[6.264, 0.0, 0.0], [-3.132, 5.425, 0.0], [0.0, 0.0, 10.115]], "symbols": ["Al", "N", "Al", "N", "Al", "N", "Ga", "N", "Al", "N", "Ga", "N", "Ga", "N", "Al", "N", "Al", "N", "Al", "N", "Al", "N", "Ga", "N", "Al", "N", "Ga", "N", "Ga", "N", "Al", "N"], "positions_A": [[-0.0, 1.808, 1.265], [0.0, 1.767, 3.157], [1.566, 0.906, 3.768], [1.566, 0.909, 0.693], [0.0, 1.803, 6.296], [-0.0, 1.847, 8.191], [1.566, 0.915, 8.855], [1.566, 0.941, 5.676], [-1.566, 4.517, 1.238], [-1.566, 4.561, 3.129], [-0.0, 3.616, 3.765], [0.0, 3.607, 0.649], [-1.566, 4.526, 6.326], [-1.566, 4.484, 8.284], [0.0, 3.609, 8.86], [0.0, 3.582, 5.708], [3.132, 1.808, 1.265], [3.132, 1.767, 3.157], [4.698, 0.906, 3.768], [4.698, 0.909, 0.693], [3.132, 1.803, 6.296], [3.132, 1.847, 8.191], [4.698, 0.915, 8.855], [4.698, 0.941, 5.676], [1.566, 4.517, 1.238], [1.566, 4.561, 3.129], [3.132, 3.616, 3.765], [3.132, 3.607, 0.649], [1.566, 4.526, 6.326], [1.566, 4.484, 8.284], [3.132, 3.609, 8.86], [3.132, 3.582, 5.708]]}}, "second_layer": {"material": "AlN", "cell": "four atoms", "unstrained_a_by_Vegards_law_A": 3.102, "mean_strain_in_plane_percent": 0.97, "strain_along_growth_axis_percent": -0.56, "mean_tensile_stress_in_plane_GPa": 4.6, "mean_bond_lengths_A": {"Al–N": 1.897}, "band_gap_eV": {"HSE06": 5.426, "HSE06 with spin–orbit coupling": 5.426}, "HSE06_valleys_above_conduction_edge_eV": {"Γ": [-0.0], "U": [0.81, 0.81, 0.81], "K": [0.91], "M": [1.56, 1.56, 1.56]}, "r2SCAN_splitting_of_top_two_valence_bands_eV": 0.347, "structure_before_relaxing": {"cell_A": [[3.132, 0.0, 0.0], [-1.566, 2.712, 0.0], [0.0, 0.0, 4.941]], "symbols": ["Al", "N", "Al", "N"], "positions_A": [[0.0, 1.808, 1.235], [0.0, 1.808, 3.088], [1.566, 0.904, 3.706], [1.566, 0.904, 0.618]]}, "structure_after_relaxing": {"cell_A": [[3.132, 0.0, 0.0], [-1.566, 2.712, 0.0], [0.0, 0.0, 4.942]], "symbols": ["Al", "N", "Al", "N"], "positions_A": [[0.0, 1.808, 1.212], [-0.0, 1.808, 3.112], [1.566, 0.904, 3.684], [1.566, 0.904, 0.641]]}}, "superlattice_before_relaxing": {"cell_A": [[6.264, 0.0, 0.0], [-3.132, 5.425, 0.0], [0.0, 0.0, 29.999]], "symbols": ["Al", "N", "Al", "N", "Al", "N", "Ga", "N", "Al", "N", "Ga", "N", "Ga", "N", "Al", "N", "Al", "N", "Al", "N", "Al", "N", "Ga", "N", "Al", "N", "Ga", "N", "Ga", "N", "Al", "N", "Al", "N", "Al", "N", "Al", "N", "Ga", "N", "Al", "N", "Al", "N", "Al", "N", "Ga", "N", "Al", "N", "Al", "N", "Al", "N", "Al", "N", "Al", "N", "Al", "N", "Al", "N", "Al", "N", "Al", "N", "Al", "N", "Al", "N", "Al", "N", "Al", "N", "Al", "N", "Al", "N", "Al", "N", "Al", "N", "Al", "N", "Al", "N", "Al", "N", "Al", "N", "Al", "N", "Al", "N", "Al", "N"], "positions_A": [[0.0, 1.808, 1.265], [0.0, 1.767, 3.157], [1.566, 0.906, 3.768], [1.566, 0.909, 0.693], [0.0, 1.803, 6.296], [-0.0, 1.847, 8.191], [1.566, 0.915, 8.855], [1.566, 0.941, 5.676], [-1.566, 4.517, 1.238], [-1.566, 4.561, 3.129], [-0.0, 3.616, 3.765], [0.0, 3.607, 0.649], [-1.566, 4.526, 6.326], [-1.566, 4.484, 8.284], [0.0, 3.609, 8.86], [0.0, 3.582, 5.708], [3.132, 1.808, 1.265], [3.132, 1.767, 3.157], [4.698, 0.906, 3.768], [4.698, 0.909, 0.693], [3.132, 1.803, 6.296], [3.132, 1.847, 8.191], [4.698, 0.915, 8.855], [4.698, 0.941, 5.676], [1.566, 4.517, 1.238], [1.566, 4.561, 3.129], [3.132, 3.616, 3.765], [3.132, 3.607, 0.649], [1.566, 4.526, 6.326], [1.566, 4.484, 8.284], [3.132, 3.609, 8.86], [3.132, 3.582, 5.708], [0.0, 1.808, 11.379], [0.0, 1.767, 13.271], [1.566, 0.906, 13.883], [1.566, 0.909, 10.808], [-1.566, 4.517, 11.352], [-1.566, 4.561, 13.243], [-0.0, 3.616, 13.88], [0.0, 3.607, 10.763], [3.132, 1.808, 11.379], [3.132, 1.767, 13.271], [4.698, 0.906, 13.883], [4.698, 0.909, 10.808], [1.566, 4.517, 11.352], [1.566, 4.561, 13.243], [3.132, 3.616, 13.88], [3.132, 3.607, 10.763], [-0.0, 1.808, 16.384], [-0.0, 1.808, 18.284], [1.566, 0.904, 18.855], [1.566, 0.904, 15.813], [-0.0, 1.808, 21.327], [-0.0, 1.808, 23.226], [1.566, 0.904, 23.798], [1.566, 0.904, 20.755], [-0.0, 1.808, 26.269], [-0.0, 1.808, 28.169], [1.566, 0.904, 28.74], [1.566, 0.904, 25.697], [-1.566, 4.521, 16.384], [-1.566, 4.521, 18.284], [0.0, 3.617, 18.855], [0.0, 3.617, 15.813], [-1.566, 4.521, 21.327], [-1.566, 4.521, 23.226], [0.0, 3.617, 23.798], [0.0, 3.617, 20.755], [-1.566, 4.521, 26.269], [-1.566, 4.521, 28.169], [0.0, 3.617, 28.74], [0.0, 3.617, 25.697], [3.132, 1.808, 16.384], [3.132, 1.808, 18.284], [4.698, 0.904, 18.855], [4.698, 0.904, 15.813], [3.132, 1.808, 21.327], [3.132, 1.808, 23.226], [4.698, 0.904, 23.798], [4.698, 0.904, 20.755], [3.132, 1.808, 26.269], [3.132, 1.808, 28.169], [4.698, 0.904, 28.74], [4.698, 0.904, 25.697], [1.566, 4.521, 16.384], [1.566, 4.521, 18.284], [3.132, 3.617, 18.855], [3.132, 3.617, 15.813], [1.566, 4.521, 21.327], [1.566, 4.521, 23.226], [3.132, 3.617, 23.798], [3.132, 3.617, 20.755], [1.566, 4.521, 26.269], [1.566, 4.521, 28.169], [3.132, 3.617, 28.74], [3.132, 3.617, 25.697]]}, "superlattice_after_relaxing": {"cell_A": [[6.264, 0.0, 0.0], [-3.132, 5.425, 0.0], [0.0, 0.0, 29.999]], "symbols": ["Al", "N", "Al", "N", "Al", "N", "Ga", "N", "Al", "N", "Ga", "N", "Ga", "N", "Al", "N", "Al", "N", "Al", "N", "Al", "N", "Ga", "N", "Al", "N", "Ga", "N", "Ga", "N", "Al", "N", "Al", "N", "Al", "N", "Al", "N", "Ga", "N", "Al", "N", "Al", "N", "Al", "N", "Ga", "N", "Al", "N", "Al", "N", "Al", "N", "Al", "N", "Al", "N", "Al", "N", "Al", "N", "Al", "N", "Al", "N", "Al", "N", "Al", "N", "Al", "N", "Al", "N", "Al", "N", "Al", "N", "Al", "N", "Al", "N", "Al", "N", "Al", "N", "Al", "N", "Al", "N", "Al", "N", "Al", "N", "Al", "N"], "positions_A": [[0.0, 1.804, 1.241], [0.0, 1.767, 3.143], [1.566, 0.91, 3.756], [1.566, 0.907, 0.653], [0.0, 1.806, 6.285], [-0.0, 1.848, 8.187], [1.566, 0.916, 8.845], [1.566, 0.945, 5.67], [-1.566, 4.526, 1.235], [-1.566, 4.566, 3.128], [0.0, 3.617, 3.75], [0.0, 3.615, 0.664], [-1.566, 4.529, 6.315], [-1.566, 4.485, 8.281], [0.0, 3.61, 8.851], [0.0, 3.584, 5.702], [3.132, 1.804, 1.241], [3.132, 1.767, 3.143], [4.698, 0.91, 3.756], [4.698, 0.907, 0.653], [3.132, 1.806, 6.285], [3.132, 1.848, 8.187], [4.698, 0.916, 8.845], [4.698, 0.945, 5.67], [1.566, 4.526, 1.235], [1.566, 4.566, 3.128], [3.132, 3.617, 3.75], [3.132, 3.615, 0.664], [1.566, 4.529, 6.315], [1.566, 4.485, 8.281], [3.132, 3.61, 8.851], [3.132, 3.584, 5.702], [-0.0, 1.809, 11.372], [-0.0, 1.769, 13.272], [1.566, 0.902, 13.871], [1.566, 0.91, 10.807], [-1.566, 4.516, 11.343], [-1.566, 4.557, 13.239], [-0.0, 3.617, 13.881], [-0.0, 3.607, 10.76], [3.132, 1.809, 11.372], [3.132, 1.769, 13.272], [4.698, 0.902, 13.871], [4.698, 0.91, 10.807], [1.566, 4.516, 11.343], [1.566, 4.557, 13.239], [3.132, 3.617, 13.881], [3.132, 3.607, 10.76], [-0.0, 1.799, 16.377], [0.0, 1.803, 18.277], [1.566, 0.903, 18.863], [1.566, 0.9, 15.779], [0.0, 1.807, 21.338], [0.0, 1.807, 23.233], [1.566, 0.903, 23.811], [1.566, 0.903, 20.758], [0.0, 1.808, 26.285], [0.0, 1.809, 28.181], [1.566, 0.905, 28.758], [1.566, 0.903, 25.707], [-1.566, 4.526, 16.392], [-1.566, 4.522, 18.286], [-0.0, 3.613, 18.858], [-0.0, 3.616, 15.841], [-1.566, 4.519, 21.335], [-1.566, 4.519, 23.232], [0.0, 3.616, 23.812], [0.0, 3.614, 20.755], [-1.566, 4.52, 26.288], [-1.566, 4.52, 28.185], [0.0, 3.615, 28.765], [0.0, 3.616, 25.708], [3.132, 1.799, 16.377], [3.132, 1.803, 18.277], [4.698, 0.903, 18.863], [4.698, 0.9, 15.779], [3.132, 1.807, 21.338], [3.132, 1.807, 23.233], [4.698, 0.903, 23.811], [4.698, 0.903, 20.758], [3.132, 1.808, 26.285], [3.132, 1.809, 28.181], [4.698, 0.905, 28.758], [4.698, 0.903, 25.707], [1.566, 4.526, 16.392], [1.566, 4.522, 18.286], [3.132, 3.613, 18.858], [3.132, 3.616, 15.841], [1.566, 4.519, 21.335], [1.566, 4.519, 23.232], [3.132, 3.616, 23.812], [3.132, 3.614, 20.755], [1.566, 4.52, 26.288], [1.566, 4.52, 28.185], [3.132, 3.615, 28.765], [3.132, 3.616, 25.708]]}, "run_times": ["r²SCAN+rVV10 relaxation of a strained layer in VASP, 2 runs (4 to 32 atoms): 105 to 957 s each on 16 vCPUs (AMD EPYC, Intel Xeon).", "r²SCAN and HSE06 levels of a strained layer in VASP, 2 runs (4 to 32 atoms): 75 to 755 s each on 16 vCPUs (AMD EPYC).", "r²SCAN levels of a strained layer, without and with spin–orbit coupling, in VASP, 2 runs (4 to 32 atoms): 43 to 643 s each on 16 vCPUs (AMD EPYC, Intel Xeon).", "r²SCAN relaxation of the superlattice in VASP, 2 runs (96 atoms): 573 to 1,109 s each on 60 vCPUs (Intel Xeon)."]}